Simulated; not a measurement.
{"formula": "Ba3NiO4", "space_group": "R-3", "property": "lattice thermal conductivity", "of": {"temperature_K": 600}, "method": {"name": "the phonons' Boltzmann equation with three-phonon, four-phonon and isotope scattering but none by spins, and wave-like tunnelling between branches, on forces from r²SCAN+U", "program": "The DFT code, phono3py 4.13 and FourPhonon 1.3, with our own scripts for the force constants", "known_error": "In our tests near 300 K, some in PBEsol, crystals that were too anharmonic for this method or had imaginary modes came out at 0.3 to 4 times the measured value."}, "notes": ["The forces are those of the antiferromagnetic state that was calculated, at 0 K. Heat that the spins carry is left out, and so is their scattering of phonons. That scattering would lower the lattice's part, above all where the spins are disordered. In our test at 300 K, MnF₂, MnO and MnTe, and NiO and Fe₂O₃ with a U, came out at 0.7 to 1.4 times their measured conductivities, but Cr₂O₃ at 3.4 times.", "Wavevectors q are in the reciprocal axes of the conventional cell.", "The remaining notes are on the crystal's structure and ground state.", "In our tests on oxides of divalent Mn or Ni, the gap in r²SCAN with a U was mostly too narrow, by up to 1.8 eV.", "r²SCAN+U can choose the wrong magnetic order, or give one to a crystal that really has none."], "caution": "Some of these results are doubtful; see the notes after them.", "structure": {"cell": {"a": 7.86, "c": 16.626}, "sites": [["Ba", "18f", 0.0028, 0.4162, 0.2515], ["Ni", "6c", 0, 0, 0.2416], ["O", "3a", 0, 0, 0], ["O", "3b", 0, 0, 0.5], ["O", "18f", 0.0011, 0.7665, 0.2512]], "relaxed_in": "r²SCAN+U (U = 2.4 eV on Ni)", "starting_structure": "a calculated one from the Materials Project"}, "values": {"conductivity_W_per_m_K": null}, "ground_state": {"method": "r²SCAN+U", "program": "dft", "energy_above_hull_meV_per_atom": 30, "magnetic_order": "antiferromagnetic"}, "notes_on_the_results": {"notes": ["The conductivity isn't settled, since in displacements as large as thermal motion's at 600 K the cubic forces are 32.0% of the harmonic ones, and we trust force constants of the lattice at rest only up to 30%. The fitted force constants give no imaginary phonon.", "Its phonons' widths are on average 11.1% of their frequencies, where we trust this perturbation theory only up to 8%. The solution itself came to 1.13 W/(m K), as a mean over directions. That and the figures below may be far off, and count as no values. In our tests, crystals that were too anharmonic mostly came out at 0.4 to 0.9 times their measured conductivities, but CuI at 4 times. The force constants were fitted to the forces in 46 randomly displaced supercells, with Born charges found by perturbation theory with PBEsol+U, on the crystal as relaxed in that.", "By direction, the solution came to 1.18 W/(m K) in the plane of a and b, and 1.03 along c.", "The heat capacity is 2.16 MJ/(m³ K). In displacements as large as classical thermal motion's, the cubic forces are 32% of the harmonic ones. The strongest bonds set that figure, which says little of a loosely held atom. Over all the modes, most of which carry little heat, the phonons' widths are on average 11.1% of their frequencies. Four-phonon collisions make 16% of the scattering of those that carry the heat.", "Half of the heat is carried by phonons below 41 cm⁻¹, and nine tenths below 152, in a spectrum that reaches 605 and whose widest gap runs from 371 to 546. Half is carried by free paths of over 8.6 nm, in modes that hold 0.60% of the heat capacity. Half is carried by phonons that are faster than 2.2 km/s, and half by those that live longer than 3.3 ps. These medians follow whichever modes still carry the heat, so more scattering can raise them.", "By frequency, in steps of 50 cm⁻¹ from zero, the shares of the heat are 61, 22, 6, 3, 2 and 2%, with 4% above 300. By branch, counted from the lowest at each wavevector, the first 6 carry 23, 26, 21, 2, 1 and 1%, and the other 42 together 26%.", "These are the 8 modes with the largest shares of the heat on this mesh of 441 wavevectors, each with its number of equivalent wavevectors, its frequency, speed and lifetime, and their joint share: branch 3 at q = (1/7, 0, 0), ×6, 33 cm⁻¹, 4.7 km/s, 7.2 ps, 7.8%; branch 1 at q = (1/7, 0, 0), ×6, 16 cm⁻¹, 2.3 km/s, 20 ps, 5.4%; branch 2 at q = (1/7, 0, 0), ×6, 18 cm⁻¹, 2.6 km/s, 14 ps, 4.8%; branch 3 at q = (1/7, 0, 1/3), ×6, 44 cm⁻¹, 4.3 km/s, 4.6 ps, 3.7%; branch 2 at q = (0, 1/7, 1/3), ×6, 26 cm⁻¹, 2.6 km/s, 12 ps, 3.6%; branch 3 at q = (0, 1/7, 1/3), ×6, 41 cm⁻¹, 4.1 km/s, 4.3 ps, 3.1%; branch 1 at q = (0, 0, 1/3), ×2, 15 cm⁻¹, 2.2 km/s, 29 ps, 2.5%; branch 2 at q = (0, 0, 1/3), ×2, 15 cm⁻¹, 2.2 km/s, 29 ps, 2.5%. The modes nearest Γ also stand for the longer waves that the mesh misses, so their shares, and those of the lowest frequencies, depend on the mesh. The four-phonon rates are sampled at random, so the lifetime and share of a mode that is scattered mostly that way can be far off.", "It would be 12% higher without four-phonon scattering, the same with one isotope of each element, and the same by relaxation times. Tunnelling between modes gives 40% of it, or 0.46 W/(m K), which is left out of the shares of the heat above. Tunnelling isn't calculated again for any figure in grains, with one isotope or without four-phonon scattering. Our own correction for the longest sound waves, which phono3py's mesh samples poorly, gives 10% of the conductivity. In grains of 100 nm, whose walls scatter every phonon, it is 1.03 W/(m K), or 91% as much.", "At 600 K its phonons are strongly damped. Heat then also shifts their frequencies, which is left out, and can change the value by a third or more.", "A separate calculation of its harmonic spectrum, by frozen waves, found no imaginary mode at its own wavevectors.", "The remaining notes are on the crystal's structure and ground state.", "The crystal's relaxation began in space group R-3c with 16 atoms in the primitive cell, and didn't keep that symmetry.", "An estimate puts this formula's other structure higher. It rests on a stored DFT result in the DFT code's r²SCAN+U."]}, "run_times": {"this_property": ["Drawing of randomly displaced supercells: 3 s on 4 vCPUs (AMD EPYC).", "r²SCAN+U single point, 50 runs (spin-polarised): from 24 s (96 atoms, 1 k-point) to 4.1 min (96 atoms, 2 k-points) on 16 vCPUs, summing to 71 min.", "PBEsol+U single point (32 atoms, 25 k-points, spin-polarised): 27 s on 4 vCPUs (AMD EPYC).", "PBEsol+U single point, 2 runs (spin-polarised): 18 s (16 atoms, 162 k-points) and 36 s (32 atoms, 81 k-points) on 16 vCPUs (AMD EPYC).", "PBEsol+U relaxation (32 atoms, 25 k-points, spin-polarised, 6 steps): 24 s on 16 vCPUs (AMD EPYC).", "PBEsol+U single point with band energies, 3 runs (16 atoms, 162 k-points, spin-polarised): from 20 s (bands at 15 k-points) to 31 s (bands at 47 k-points) on 16 vCPUs (AMD EPYC), summing to 77 s.", "PBEsol+U DFPT permittivity and Born charges with their ground state (16 atoms, 4×4×4 k-mesh, 4×4×4 k-mesh for the field's response in a reduced basis, spin-polarised): 3.1 min on 16 vCPUs (AMD EPYC).", "phono3py and FourPhonon, phonon Boltzmann transport with three-phonon scattering and randomly sampled four-phonon processes, after a fit of force constants to given forces (16 atoms, 441 three-phonon q-points): 4.4 min on 16 vCPUs (AMD EPYC).", "Together these used 22 vCPU-hours."]}}